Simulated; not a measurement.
{"fragment": "H", "formula": "H", "covered_by": "NH*, 10 in the cell, or 9.1 a nm²", "face": "Ir(211)", "about": "Part of a network of reactions for the thermal atomic layer deposition of Ir on itself. The slab was cut from the crystal at rev-vdW-DF2's lattice (a = 3.859 Å), and is 8.5 Å thick, with its lowest 50% of atoms held. It has (111) terraces three atoms wide, between (100) steps. In rev-vdW-DF2's tests of this slab with Cl, CO and an adatom, a finer k-mesh than the energies' moved an energy of adsorption by up to 0.008 eV (0.4%), a wider cell (where the site was the same) by 0.009 eV (0.5%), and more held layers by 0.02 eV (1.2%), where the percentages are of those energies' mean size.", "method": "Plane-wave PAW DFT in our DFT code. rev-vdW-DF2 made the structures and vibrations, from starts that learned potentials proposed, and r²SCAN+rVV10, optB88-vdW and RPBE are single points on those structures. optB88-vdW is close kin to rev-vdW-DF2, so their agreement shows little. RPBE has no dispersion, so it binds large fragments too weakly, to the slab and to each other. A star marks what is adsorbed. Energies are electronic, with no zero-point energy unless they say so. PET-MAD ran with D3 dispersion. The slab is Ir72, with its lowest 36 atoms held, in a cell of 1.09 nm² by 25 Å, with a dipole correction. Its k-mesh is 2×2 shifted for structures and 3×3 shifted for energies, which are extrapolated from a Gaussian smearing of 0.2 eV. Each energy had a search for lower electronic states. rev-vdW-DF2's also tested for a magnet, and the other methods have spin only where it found one. In a bond or a structure the slab's atoms are marked (s) and the layer's (l), and z is from the slab's highest atom under the layer alone. Atoms count as bonded within 1.22 times the sum of their covalent radii plus 0.1 Å, and hollows of different stacking aren't told apart. Wavenumbers are with the slab held still, so by the reduced mass the stretch of a bond to one of its atoms is too low, by up to about half where that atom is much the lighter. The layer is held still too, so the stretch of a heavy atom's bond to one of its light atoms can be several times too low. The layer's copies are spectators, and whatever the equation names is added to them. Every structure has that same count, which stay whole on the slab but are arranged anew, and its energy is taken against the layer alone, as its own search arranged it, which needn't be the lowest way. What is added can squeeze the spectators into the rest of a small cell, which can cost more than on a wide face at this coverage. Only a metal atom that is added, bare or in a complex, may bond to spectators, and not if one of its ligands is their like. Any other bond to one counts as another species, and so as another step. Whether such a layer would form, or last at a process's temperature, isn't tested here.", "the_layer_alone_in_rev-vdW-DF2": {"copies_by_their_bonds": {"N to 3 Ir": 5, "N to 2 Ir": 5}}, "known_errors": ["Against 9 binding energies of H, O and small molecules on Ru, Rh and Ir, derived from measurements, the mean absolute error was 0.33 eV (29% of the mean size) in rev-vdW-DF2, 0.49 (43%) in r²SCAN+rVV10, 0.33 (29%) in optB88-vdW and 0.29 (25%) in RPBE. In rev-vdW-DF2, all of them were too strong. RPBE's error is mostly that of NH₃ and two alkanes, which it binds too weakly or not at all. In rev-vdW-DF2, 7 differences between them of over 0.2 eV (0.61 on average) were 25% off, and 100% had the right sign. So rev-vdW-DF2 missed our pass mark (0.2 eV and 25%, with differences under 50% off and 85% right in sign). Trends between faces are barely tested. No measured case had a halogen, a precursor or a large ligand, or was on Mo or a compound.", "That check is of clean faces. Among spectators only two values were checked, water's binding among O on Ru and CO's barrier to burning among O on Rh (with 0.44 of a layer, against the measured 0.5), and the mean absolute error was 0.18 eV (20% of the mean size) in rev-vdW-DF2, 0.33 (37%) in r²SCAN+rVV10, 0.18 (21%) in optB88-vdW and 0.27 (30%) in RPBE. These are too few for a pass.", "A lower arrangement may exist. A fragment that is no step's reactant has seldom had such a start.", "Of 161 random states and tops on covered faces, a search twice as long from another seed found one lower by over 0.1 eV for 29 (18%), by 1.12 eV at most, and only a higher one for 25. It found one for 1 of the 2 that had none.", "In 14 random cases with no spin in the narrower cells, VASP's r²SCAN+rVV10 gave the saddles' heights over their two ends within 0.008 eV of this program's on average (1.0% of their mean size), and 0.04 eV at worst."], "search": "The learned potential PET-MAD relaxed 56 starts, and then 32 changes to the lowest. Some were set aside, as two spectators came within bonding distance (1 start). Another learned potential relaxed the lowest again. DFT relaxed 5 of the proposed structures.", "reaction": "0.5 H2(g) → H*", "its_energy_eV": {"covered": {"rev-vdW-DF2": -0.3, "r²SCAN+rVV10": -0.45, "optB88-vdW": -0.25, "RPBE": -0.14, "range": "0.31 eV, 109% of their mean size (0.20 eV without RPBE)", "signs": "agree"}, "clean": {"rev-vdW-DF2": -0.77, "r²SCAN+rVV10": -0.91, "optB88-vdW": -0.71, "RPBE": -0.65}}, "rise_from_the_clean_face_eV": {"rev-vdW-DF2": 0.47, "r²SCAN+rVV10": 0.47, "optB88-vdW": 0.46, "RPBE": 0.51, "range": "0.05 eV, 10% of their mean size (0.01 eV without RPBE)", "signs": "agree"}, "in_rev-vdW-DF2": {"bonded": "H to 2 Ir", "bonded_on_the_clean_face": "H to 2 Ir", "bonds_to_the_slab_Å": {"H1–Ir(s)": [1.77, 1.79]}, "bader_charge_e": -0.15, "work_function_eV": {"the_layer_alone": 3.67, "with_it": 3.64}, "wavenumbers_cm-1": "457 1014 1452", "to_the_nearest_spectators_Å": ["H1–N(l) 2.69", "H1–N(l) 2.77", "H1–N(l) 2.79"], "structure_Å": "H1 0.00 0.00 1.03; Ir(s) -1.34 0.55 -0.03; Ir(s) 0.80 -1.14 -0.07; N(l) 2.10 -1.67 1.24; N(l) -2.58 -0.95 0.64; N(l) -1.97 1.97 1.18"}, "run_times": ["a search for a fragment's layers with the learned potential PET-MAD (120 atoms): 3,368 s on 16 vCPUs (AMD EPYC).", "anneals by molecular dynamics, and relaxations with a learned potential, and not DFT (92 atoms): 101 s on one shared H100.", "relaxations with a learned potential, and not DFT, 2 runs (92 to 93 atoms): 2 to 3 s each on one shared H100.", "rev-vdW-DF2 relaxation of a slab in our DFT code, 10 runs (92 to 93 atoms): 71 to 202 s each on 16 vCPUs (AMD EPYC).", "rev-vdW-DF2 single point on a slab in our DFT code, with a search for lower electronic states, 3 runs (92 to 93 atoms): 28 to 419 s each on 16 vCPUs (AMD EPYC).", "a search for a fragment's poses with the learned potential PET-MAD (73 atoms): 38 s on 16 vCPUs (AMD EPYC).", "a search for a fragment's poses among spectators with the learned potential PET-MAD (93 atoms): 200 s on 16 vCPUs (AMD EPYC).", "r²SCAN+rVV10 single point on a slab in our DFT code, with a search for lower electronic states, 2 runs (92 to 93 atoms): 197 to 278 s each on 16 vCPUs (AMD EPYC).", "optB88-vdW single point on a slab in our DFT code, with a search for lower electronic states, 2 runs (92 to 93 atoms): 80 to 153 s each on 16 vCPUs (AMD EPYC, Intel Xeon).", "RPBE single point on a slab in our DFT code, with a search for lower electronic states, 2 runs (92 to 93 atoms): 33 to 50 s each on 16 vCPUs (AMD EPYC).", "rev-vdW-DF2 force constants of an adsorbate by finite differences in our DFT code (93 atoms): 108 s on 16 vCPUs (AMD EPYC)."]}